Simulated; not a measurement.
{"formula": "Ba3NiRu2O9", "space_group": "P6_3/mmc", "property": "refractive index and optical absorption", "method": {"name": "r²SCAN+U by independent particles, moved to HSE06's gap, without excitons, local fields, phonons or spin–orbit coupling", "program": "dft", "known_error": "We have no test on magnets, and in our tests on 54 other crystals with direct gaps over 1.2 eV, it missed the refractive index measured below the gap by 3% on average."}, "notes": ["In a magnet one shift for all transitions is crude, and those within an ion's own shell, which colour many such crystals, are missing. Its magnetic order, with its orbitals, has less symmetry than the given structure, and so adds to any difference between polarisations. Domains, or warmth, would average that part out.", "The onsets share the error of HSE06's gap. In our tests on 44 magnetic insulators of 3d metals, HSE06 missed the measured gap, mostly an edge of absorption, by 0.7 eV on average, and was usually too wide.", "The remaining notes are on the crystal's structure and ground state.", "A non-collinear magnetic order, of which none was calculated, may be lower.", "r²SCAN+U can choose the wrong magnetic order, or give one to a crystal that really has none."], "caution": "Some of these results are doubtful; see the notes after them.", "structure": {"cell": {"a": 5.757, "c": 14.155}, "sites": [["Ba", "2b", 0, 0, 0.25], ["Ba", "4f", "1/3", "2/3", 0.0889], ["Ni", "2a", 0, 0, 0], ["Ru", "4f", "1/3", "2/3", 0.6538], ["O", "6h", 0.5163, 0.0326, 0.25], ["O", "12k", 0.1708, 0.3416, 0.5832]], "relaxed_in": "r²SCAN+U (U = 2.4 eV on Ni)", "starting_structure": "a calculated one from the Materials Project"}, "values": {"refractive_index_at_long_wavelengths": 2.37, "electronic_permittivity": 5.61, "refractive_index_at_589_nm": 2.56, "refractive_index_at_589_nm_by_polarisation": {"across c": 2.48, "along c": 2.7}, "birefringence_at_long_wavelengths": 0.122, "birefringence_at_589_nm": 0.227, "abbe_number": null, "onset_of_direct_absorption_at_1_per_μm_eV": 2.65, "onset_above_band_gap_eV": 0.08, "onset_of_direct_absorption_at_10_per_μm_eV": 2.87, "direct_absorption_at_589_nm_per_μm": 0, "efficiency_of_an_ideal_solar_cell_0.5_μm_thick_by_direct_absorption_percent": 9.2}, "ground_state": {"method": "r²SCAN+U", "program": "dft", "energy_above_hull_meV_per_atom": 0, "magnetic_order": "antiferromagnetic"}, "notes_on_the_results": {"notes": ["Every transition is moved up by 1.26 eV, which makes the least direct gap 2.62 eV, as in HSE06. The band gap in HSE06 is 2.57 eV, and without phonons nothing is absorbed between the two.", "The transition across r²SCAN+U's least direct gap is forbidden or nearly so: its Kane energy 2|p|²/m is under 0.01 eV. The first transition at that point whose mean Kane energy is 1 eV or more lies 1.62 eV higher.", "Some polarisation reaches 1 per μm at 2.63 eV, and at 2.77 eV all of them do, a spread of 0.14 eV. By axis, it is first reached at 2.72 eV across c and 2.63 eV along c.", "Up to 10 eV, the mean ε₂, smoothed, has 6 peaks, of which the lowest in energy and the most prominent are 4.8 at 3.1 eV, 4.9 at 4.4 eV, 5.6 at 6.3 eV and 5.4 at 6.8 eV.", "The mean index rises by 0.2650 from 656 to 486 nm, for an Abbe number of 5.9, which doesn't count, since the crystal absorbs at or near those wavelengths.", "Sunlight (AM1.5G) offers 5.4 mA/cm² above the band gap of 2.57 eV, of which a film 500 nm thick on a mirror, with no reflection at its front, absorbs 4.4 by direct transitions. With only the radiative loss of a perfect absorber with that gap, a film's efficiency would be 9.2%.", "The order of its spins splits polarisations that the given structure makes alike, so the spread of the onsets is unsure, and the birefringence may owe something to that order.", "HSE06 can hold up moments and open a false gap in a compound of a 4d or 5d metal that is really a metal, as many ruthenates and molybdates are.", "The remaining notes are on the crystal's structure and ground state.", "In its magnetic order, a distortion shifts atoms by up to 0.05 Å, which is averaged out in the structure that is given.", "The crystal has moments on Ru, which has no U, and in our tests on such compounds the gap in r²SCAN+U was typically a third of HSE06's.", "The ground state leaves out spin–orbit coupling, which is strong on Ru, and can change or remove the moments, and with them the order and any gap."]}, "run_times": {"this_property": ["HSE06 single point with band energies (60 atoms, 8 k-points, bands at 3 k-points, spin-polarised): 1.9 min on 32 vCPUs (AMD EPYC).", "r²SCAN+U single point with independent-particle optics (60 atoms, 72 k-points, 295 empty bands, spin-polarised): 73 min on 32 vCPUs (AMD EPYC).", "r²SCAN+U single point with independent-particle optics (60 atoms, 72 k-points, 1 k-point for the optics, 196 empty bands, spin-polarised): 4.4 min on 16 vCPUs (AMD EPYC).", "Together these used 41 vCPU-hours."]}}